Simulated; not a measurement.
{"formula": "GaNbO4", "space_group": "C2/m", "property": "surface energy and band edges", "of": {"face": "(0 0 1)", "termination": "2 O, with Ga at 0.28 Å beneath it as cut"}, "method": {"name": "r²SCAN on a slab, with HSE06 for the band edges that are marked so", "program": "dft", "known_error": "In our tests on ten faces, ionisation energies were on average 0.4 eV off in HSE06 and 0.8 in r²SCAN, and up to 1.1 and 1.7 too low (MgO), and seven faces' affinities 0.3 and 0.4 eV off on average, and up to 0.9 and 1.2; the surface energy is untested."}, "notes": ["The band edges are the crystal's own, and leave out the face's states in the gap.", "The cut breaks 8.4 Ga–O (2.08 Å) and 8.4 Nb–O (2.32 Å) bonds per nm², for the two new faces together.", "The slab is bare and stoichiometric. A learned potential (PET-OMat) chose its cut and starting positions, from which r²SCAN relaxed it, with its middle held. A reconstruction may have been missed.", "The remaining notes are on the crystal's structure and ground state.", "In a wide-gap oxide of Ti, V, Nb, Ta, Mo or W, the gap in r²SCAN is typically 0 to 15% below the measured edge of absorption, by our tests."], "structure": {"cell": {"a": 12.491, "b": 3.795, "c": 6.622, "beta": 107.9}, "sites": [["Ga", "4i", 0.1976, 0, 0.316], ["Nb", "4i", 0.1035, 0, 0.7323], ["O", "4i", 0.0543, 0, 0.3649], ["O", "4i", 0.1379, 0, 0.0162], ["O", "4i", 0.259, 0, 0.6454], ["O", "4i", 0.3621, 0, 0.2979]], "relaxed_in": "r²SCAN", "starting_structure": "a measured one from the Crystallography Open Database", "slab": {"atoms": 36, "thickness_A": 18.9, "surface_cell": {"a": 3.79, "b": 6.53, "gamma": 106.9}}}, "values": {"surface_energy_J_per_m2": 0.74, "ionisation_energy_eV": 7.5, "electron_affinity_eV": 3.45, "ionisation_energy_hse06_eV": 8.22, "electron_affinity_hse06_eV": 3.1, "gap_at_face_eV": 3.77, "filled_surface_states_above_valence_top_eV": 0.28, "tensile_surface_stress_averaged_over_directions_N_per_m": 4.4, "outer_atoms_move_out_from_slab_middle_A": {"O": 0.02}}, "ground_state": {"method": "r²SCAN", "program": "dft", "energy_above_hull_meV_per_atom": 0, "magnetic_order": "none"}, "notes_on_the_results": {"notes": ["The remaining notes are on the crystal's structure and ground state.", "The crystal's relaxation began in space group C2 with 12 atoms in the primitive cell, and ended within 0.03 Å of the higher symmetry of space group C2/m."]}, "run_times": {"this_property": ["The learned potential PET-OMat, screening and relaxations of candidate slabs, 3 runs (at most 128 atoms): from 54 s (1 face) to 4.8 min (14 faces) on 16 vCPUs, summing to 6.7 min.", "r²SCAN relaxation in a fixed cell, 6 runs (cell with vacuum): from 21 s (24 atoms, 15 k-points, 3 steps) to 5.1 min (108 atoms, 6 k-points, 8 steps) on 16 vCPUs, summing to 11 min.", "r²SCAN single point, 5 runs (cell with vacuum): from 9 s (36 atoms, 36 k-points) to 68 s (108 atoms, 8 k-points) on 16 vCPUs (AMD EPYC), summing to 2.3 min.", "r²SCAN single point, 7 runs: from 17 s (24 atoms, 8 k-points, cell with vacuum) to 59 s (24 atoms, 24 k-points, cell with vacuum) on 4 vCPUs, summing to 3.4 min.", "r²SCAN single point with band energies, 3 runs (cell with vacuum): from 21 s (36 atoms, 36 k-points, bands at 32 k-points) to 2.9 min (108 atoms, 8 k-points, bands at 17 k-points) on 16 vCPUs (AMD EPYC), summing to 3.8 min.", "r²SCAN single point with band energies, 2 runs (12 atoms, bands at 1 k-point): 4 s (36 k-points) and 7 s (72 k-points) on 4 vCPUs (Intel Xeon).", "HSE06 single point with band energies (12 atoms, 36 k-points, bands at 6 k-points): 72 s on 16 vCPUs (Intel Xeon).", "HSE06 single point, 3 runs (cell with vacuum): from 84 s (24 atoms, 8 k-points) to 21 min (72 atoms, 2 k-points) on 16 vCPUs, summing to 24 min.", "Together these used 13 vCPU-hours.", "These runs were for 3 cuts of its faces together."]}}